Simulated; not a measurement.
{"formula": "Ti4IrAg", "space_group": "P4/mmm", "property": "optical response and colour of a metal", "method": {"name": "r²SCAN", "program": "dft", "known_error": "In our tests on 21 metals, its reflectance near 633 nm missed the measured one by 4 percentage points in the median, but by 19 to 28 in copper, TiN and AuAl₂, and in an earlier test by 38 in VN."}, "notes": ["The spectrum is that of independent particles, without local fields or spin–orbit coupling. The free electrons' damping isn't calculated, but taken as 0.1 eV. The transitions between bands are smeared by 0.1 eV, and their lifetimes, which would smooth peaks and dips, are left out.", "A reflectance is a flat surface's at normal incidence, and the colour is that of its mirror reflection in daylight. They and ε are means over polarisations. The film is free-standing and has that mean ε, and the sunlight is AM1.5G. The sphere is far smaller than the wavelength, and a value for a range is a mean over photon energy. The dip is the lowest clear local minimum from 390 to 750 nm, and its place is only rough.", "The lowest plasmon is taken as the first energy at which ε₁ rises through zero with an ε₂ under 2, or under 5 if that zero is sharp. The strongest peak of energy loss can lie far higher. Over 8 eV ε₁ often grazes zero, so the plasmon can be many eV wide, and another zero could have counted. Its energy hasn't been tested against measurement."], "values": {"unscreened_plasma_energy_of_free_electrons_eV": 3.3, "least_unscreened_plasma_energy_over_polarisations_eV": 2.51, "polarisation_of_plasmon_and_onset": "across c", "lowest_plasmon_eV": 11.27, "interband_onset_eV": null, "reflectance_percent": {"450 nm": 59, "550 nm": 59, "633 nm": 56, "650 nm": 58}, "permittivity_at_633_nm": {"ε1": 2.2, "ε2": 27}, "dip_in_reflectance": {"wavelength_nm": 620, "reflectance_percent": 55}, "interband_ε2": {"0.5 eV": 24, "0.75 eV": 53, "1 eV": 38, "1.25 eV": 32, "1.5 eV": 42, "2 eV": 26, "3 eV": 14, "5 eV": 8.7}, "colour_CIELAB": {"L*": 81, "a*": -3, "b*": 0, "C*": 3}, "sunlight_absorbed_by_an_opaque_piece_percent": 41, "daylight_through_a_10_nm_film_percent": 15, "width_of_hyperbolic_range_eV": 0.0, "absorption_of_a_small_sphere_in_water_um2_per_um3": {"400 to 700 nm": 13, "700 to 1350 nm": 3.4}, "mean_interband_ε2_from_800_to_2500_nm": 40}, "structure": {"cell": {"a": 3.016, "c": 10.746}, "sites": [["Ti", "2g", 0, 0, 0.3178], ["Ti", "2h", 0.5, 0.5, 0.1507], ["Ir", "1a", 0, 0, 0], ["Ag", "1d", 0.5, 0.5, 0.5]], "relaxed_in": "r²SCAN", "starting_structure": "a calculated one from the Open Quantum Materials Database"}, "ground_state": {"method": "r²SCAN", "program": "dft", "energy_above_hull_meV_per_atom": 30, "magnetic_order": "none"}, "notes_on_the_results": {"notes": ["The free electrons' plasma energy is 3.30 eV (3.6 across c and 2.5 along c). The plasmon is given for light polarised across c, where the crystal conducts best. That polarisation's ε₁ first rises through zero at 0.45 eV, but with an ε₂ of 30 that is too damped to count as a plasmon. The lowest zero that is sharp, or has little loss, is the plasmon at 11.27 eV.", "Up to 8 eV, the mean ε₂ of the transitions between bands has local peaks of 53 at 0.8 eV, 43 at 1.5 eV and 18 at 3.8 eV. For light polarised across c, the ε₂ of the transitions between bands is already over 1 at 0.3 eV, the lowest energy that is looked at, so no onset is given. A clear window, in which it stays under 1 just above the plasmon, is looked for only where the plasmon lies under 5 eV.", "At 633 nm, by axis, ε is 2.3 + 32i across c and 2.0 + 16i along c. Depending on the polarisation, it reflects 60% across c and 48% along c, a contrast of 12 points.", "Between 0.5 and 5 eV, a small sphere of it in water absorbs with its most prominent peak at 3.23 eV, where its cross-section for each volume is 26 μm² per μm³ and ε is −0.93 + 12i for the polarisation that absorbs most. By 5 eV that cross-section has risen further, to 61. The sphere's plasmon needs ε₁ near −3.5 and a small ε₂.", "From 1.50 eV to 1.92 eV, ε₁ is negative for one polarisation and positive for another, and that is the widest of several such stretches. But to count as hyperbolic it has to be larger in size than ε₂ in both, and no such range is 0.05 eV wide. Within that stretch it comes nearest at 1.61 eV, where ε is 7.8 + 40i across c and −6.5 + 34i along c."]}, "run_times": {"this_property": ["r²SCAN single point with independent-particle optics (6 atoms, 588 k-points, 147-point k-mesh for the optics, 98 bands, k·p interpolation between the k-points): 33 s on 4 vCPUs (AMD EPYC)."]}}